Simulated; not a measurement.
{"material": "amorphous Nb₀.₇Ga₀.₃O₂.₂ on 4H-SiC", "family": "amorphous insulators on GaN and silicon carbide", "design": {"channel": "4H-SiC", "host": "Nb", "guest": "Ga", "share": 0.3, "nitrogen": 0}, "what": "one periodic stack of amorphous Nb₀.₇Ga₀.₃O₂.₂ and 4H-SiC(0001), with two interfaces", "formula": "Ga9Nb21C120H24O78Si120", "method": "Quenched from the melt with the learned potential PET-MAD, and partly relaxed in r²SCAN with the channel's inner planes held. The barriers use this stack's line-up, HSE06 edges for the channel, and dielectric-dependent PBE0 edges for the vibrating glass. The channel is two mirrored halves, whose backs are capped with hydrogen and face each other across a gap.", "check_against_measurements": {"summary": "Barriers for holes were compared with 18 photoemission values from three groups, mostly of simple oxides on GaN. A change of insulator within one group's values was 0.63 eV off, against 1.03 eV for predicting no change, but among the metal oxides alone it was hardly better than predicting no change. Barriers for electrons failed the same check (1.6 eV off, no better than no change), and oxynitrides, the interface's own dipole and the other properties are unchecked.", "properties": {"barrier for holes": {"bar": "missed, with an error in a change of 0.63 eV, where 0.5 was allowed and predicting no change gives 1.03", "least_change_taken_as_resolved": "0.65 eV"}}, "failed": {"barrier for electrons": "an error in a change of 1.63 eV, against a bar of 0.50 and 1.60 for predicting no change"}}, "known_limit": "Against 12 measured cases on GaN and SiC, ten of this method's conduction edges were within about 0.8 eV, as often high as low. MgO's was about 3 eV too low, and that of an oxide of Al and Ti 1.5 eV too high. So a change in the barrier for electrons between insulators was no better than predicting none.", "caveats": ["By our own rule, a cell is partly crystallised if its cations' strongest Bragg peak is over half a perfect crystal's. Glassy ones have 0.15 to 0.4 of it, and some lie between.", "The hybrid's gaps of these glasses can miss those of real films by about 2 eV either way. Silica's is 9.9 eV against a measured 8.9 (Afanas'ev and Stesmans, 2000), and MgO's barriers on GaN are 2.3 eV for holes and 0.1 for electrons, against a measured 1.2 and 2.8 (Supardan and colleagues, 2019)."], "quench_ps": 13.8, "partly_crystallised": false, "strongest_bragg_peak_of_the_cations": 0.313, "barriers_ev": {"electrons": 0.122, "holes": 2.409}, "r2scan_gap_at_one_k_point_ev": 1.354, "largest_force_left_ev_angstrom": 0.073, "structure_from_learned_potential": {"lattice_angstrom": [[9.228, 5.328, 0.0], [-9.228, 5.328, 0.0], [0.0, 0.0, 51.469]], "sites_fractional": [["Si", 0.9992, 0.4998, 0.5329], ["Si", 0.164, 0.8401, 0.5335], ["Si", 0.9982, 0.0031, 0.5292], ["Si", 0.167, 0.3407, 0.5331], ["Si", 0.3375, 0.6707, 0.5325], ["Si", 0.3327, 0.1673, 0.5329], ["Si", 0.506, 0.4986, 0.535], ["Si", 0.6687, 0.833, 0.5318], ["Si", 0.5036, 0.9987, 0.5334], ["Si", 0.6672, 0.3312, 0.5327], ["Si", 0.8338, 0.6684, 0.5312], ["Si", 0.834, 0.17, 0.5314], ["C", 0.1676, 0.6701, 0.5216], ["C", 0.336, 0.0015, 0.5213], ["C", 0.169, 0.1722, 0.5203], ["C", 0.3394, 0.5034, 0.5215], ["C", 0.5019, 0.834, 0.5202], ["C", 0.501, 0.3329, 0.521], ["C", 0.6658, 0.6651, 0.5202], ["C", 0.8306, 0.0017, 0.5193], ["C", 0.6658, 0.1662, 0.52], ["C", 0.8331, 0.4996, 0.5207], ["C", 0.9987, 0.8346, 0.519], ["C", 0.0005, 0.3356, 0.5197], ["Si", 0.1669, 0.6674, 0.4842], ["Si", 0.3341, 0.0003, 0.4841], ["Si", 0.1677, 0.1685, 0.4835], ["Si", 0.335, 0.5007, 0.4842], ["Si", 0.5, 0.8333, 0.4835], ["Si", 0.5, 0.3333, 0.484], ["Si", 0.6656, 0.6657, 0.4836], ["Si", 0.8323, 0.0002, 0.483], ["Si", 0.6659, 0.1664, 0.4835], ["Si", 0.8332, 0.4995, 0.4837], ["Si", 0.9999, 0.8331, 0.483], ["Si", 0.0002, 0.3338, 0.4834], ["C", 0.1667, 0.5, 0.4714], ["C", 0.3333, 0.8333, 0.4714], ["C", 0.1667, 1.0, 0.4714], ["C", 0.3333, 0.3333, 0.4714], ["C", 0.5, 0.6667, 0.4714], ["C", 0.5, 0.1667, 0.4714], ["C", 0.6667, 0.5, 0.4714], ["C", 0.8333, 0.8333, 0.4714], ["C", 0.6667, 1.0, 0.4714], ["C", 0.8333, 0.3333, 0.4714], ["C", 0.0, 0.6667, 0.4714], ["C", 0.0, 0.1667, 0.4714], ["Si", 0.1667, 0.5, 0.4346], ["Si", 0.3333, 0.8333, 0.4346], ["Si", 0.1667, 1.0, 0.4346], ["Si", 0.3333, 0.3333, 0.4346], ["Si", 0.5, 0.6667, 0.4346], ["Si", 0.5, 0.1667, 0.4346], ["Si", 0.6667, 0.5, 0.4346], ["Si", 0.8333, 0.8333, 0.4346], ["Si", 0.6667, 1.0, 0.4346], ["Si", 0.8333, 0.3333, 0.4346], ["Si", 0.0, 0.6667, 0.4346], ["Si", 0.0, 0.1667, 0.4346], ["C", 0.1667, 0.6667, 0.4224], ["C", 0.3333, 0.0, 0.4224], ["C", 0.1667, 0.1667, 0.4224], ["C", 0.3333, 0.5, 0.4224], ["C", 0.5, 0.8333, 0.4224], ["C", 0.5, 0.3333, 0.4224], ["C", 0.6667, 0.6667, 0.4224], ["C", 0.8333, 0.0, 0.4224], ["C", 0.6667, 0.1667, 0.4224], ["C", 0.8333, 0.5, 0.4224], ["C", 0.0, 0.8333, 0.4224], ["C", 0.0, 0.3333, 0.4224], ["Si", 0.1667, 0.6667, 0.3857], ["Si", 0.3333, 0.0, 0.3857], ["Si", 0.1667, 0.1667, 0.3857], ["Si", 0.3333, 0.5, 0.3857], ["Si", 0.5, 0.8333, 0.3857], ["Si", 0.5, 0.3333, 0.3857], ["Si", 0.6667, 0.6667, 0.3857], ["Si", 0.8333, 0.0, 0.3857], ["Si", 0.6667, 0.1667, 0.3857], ["Si", 0.8333, 0.5, 0.3857], ["Si", 0.0, 0.8333, 0.3857], ["Si", 0.0, 0.3333, 0.3857], ["C", 1.0, 0.5, 0.3736], ["C", 0.1667, 0.8333, 0.3736], ["C", 0.0, 0.0, 0.3736], ["C", 0.1667, 0.3333, 0.3736], ["C", 0.3333, 0.6667, 0.3736], ["C", 0.3333, 0.1667, 0.3736], ["C", 0.5, 0.5, 0.3736], ["C", 0.6667, 0.8333, 0.3736], ["C", 0.5, 1.0, 0.3736], ["C", 0.6667, 0.3333, 0.3736], ["C", 0.8333, 0.6667, 0.3736], ["C", 0.8333, 0.1667, 0.3736], ["Si", 1.0, 0.5, 0.3368], ["Si", 0.1667, 0.8333, 0.3368], ["Si", 0.0, 0.0, 0.3368], ["Si", 0.1667, 0.3333, 0.3368], ["Si", 0.3333, 0.6667, 0.3368], ["Si", 0.3333, 0.1667, 0.3368], ["Si", 0.5, 0.5, 0.3368], ["Si", 0.6667, 0.8333, 0.3368], ["Si", 0.5, 1.0, 0.3368], ["Si", 0.6667, 0.3333, 0.3368], ["Si", 0.8333, 0.6667, 0.3368], ["Si", 0.8333, 0.1667, 0.3368], ["C", 0.1667, 0.6667, 0.3245], ["C", 0.3333, 0.0, 0.3245], ["C", 0.1667, 0.1667, 0.3245], ["C", 0.3333, 0.5, 0.3245], ["C", 0.5, 0.8333, 0.3245], ["C", 0.5, 0.3333, 0.3245], ["C", 0.6667, 0.6667, 0.3245], ["C", 0.8333, 0.0, 0.3245], ["C", 0.6667, 0.1667, 0.3245], ["C", 0.8333, 0.5, 0.3245], ["C", 0.0, 0.8333, 0.3245], ["C", 0.0, 0.3333, 0.3245], ["H", 0.1667, 0.6667, 0.3037], ["H", 0.3333, 0.0, 0.3037], ["H", 0.1667, 0.1667, 0.3037], ["H", 0.3333, 0.5, 0.3037], ["H", 0.5, 0.8333, 0.3037], ["H", 0.5, 0.3333, 0.3037], ["H", 0.6667, 0.6667, 0.3037], ["H", 0.8333, 0.0, 0.3037], ["H", 0.6667, 0.1667, 0.3037], ["H", 0.8333, 0.5, 0.3037], ["H", 0.0, 0.8333, 0.3037], ["H", 0.0, 0.3333, 0.3037], ["Si", 0.0016, 0.5009, 0.9992], ["Si", 0.1668, 0.8379, 0.9994], ["Si", 0.9997, 0.0026, 0.0008], ["Si", 0.1674, 0.3383, 0.0002], ["Si", 0.3308, 0.6672, 0.9982], ["Si", 0.334, 0.1675, 0.9998], ["Si", 0.4967, 0.4971, 0.9988], ["Si", 0.6669, 0.8364, 0.001], ["Si", 0.4974, 0.9985, 0.9994], ["Si", 0.6671, 0.3337, 0.0001], ["Si", 0.8303, 0.6721, 0.9987], ["Si", 0.8366, 0.1694, 0.0003], ["C", 0.1662, 0.6693, 0.0112], ["C", 0.3335, 0.0014, 0.0123], ["C", 0.1671, 0.1697, 0.012], ["C", 0.3331, 0.5032, 0.0117], ["C", 0.4975, 0.8325, 0.0116], ["C", 0.5005, 0.333, 0.0121], ["C", 0.6633, 0.6664, 0.0118], ["C", 0.8343, 0.0026, 0.0129], ["C", 0.6665, 0.1656, 0.0116], ["C", 0.8344, 0.5042, 0.0108], ["C", 0.9994, 0.8353, 0.0118], ["C", 0.0009, 0.336, 0.0128], ["Si", 0.1667, 0.667, 0.0484], ["Si", 0.3335, 0.0004, 0.0488], ["Si", 0.1668, 0.1674, 0.0488], ["Si", 0.3334, 0.501, 0.0485], ["Si", 0.4989, 0.8326, 0.0486], ["Si", 0.5001, 0.3332, 0.0487], ["Si", 0.6658, 0.6661, 0.0486], ["Si", 0.8337, 0.0007, 0.0492], ["Si", 0.6663, 0.1662, 0.0486], ["Si", 0.8337, 0.5012, 0.0483], ["Si", 0.9999, 0.8334, 0.0487], ["Si", 0.0003, 0.334, 0.049], ["C", 0.1667, 0.5, 0.061], ["C", 0.3333, 0.8333, 0.061], ["C", 0.1667, 1.0, 0.061], ["C", 0.3333, 0.3333, 0.061], ["C", 0.5, 0.6667, 0.061], ["C", 0.5, 0.1667, 0.061], ["C", 0.6667, 0.5, 0.061], ["C", 0.8333, 0.8333, 0.061], ["C", 0.6667, 1.0, 0.061], ["C", 0.8333, 0.3333, 0.061], ["C", 0.0, 0.6667, 0.061], ["C", 0.0, 0.1667, 0.061], ["Si", 0.1667, 0.5, 0.0978], ["Si", 0.3333, 0.8333, 0.0978], ["Si", 0.1667, 1.0, 0.0978], ["Si", 0.3333, 0.3333, 0.0978], ["Si", 0.5, 0.6667, 0.0978], ["Si", 0.5, 0.1667, 0.0978], ["Si", 0.6667, 0.5, 0.0978], ["Si", 0.8333, 0.8333, 0.0978], ["Si", 0.6667, 1.0, 0.0978], ["Si", 0.8333, 0.3333, 0.0978], ["Si", 0.0, 0.6667, 0.0978], ["Si", 0.0, 0.1667, 0.0978], ["C", 0.1667, 0.6667, 0.1101], ["C", 0.3333, 0.0, 0.1101], ["C", 0.1667, 0.1667, 0.1101], ["C", 0.3333, 0.5, 0.1101], ["C", 0.5, 0.8333, 0.1101], ["C", 0.5, 0.3333, 0.1101], ["C", 0.6667, 0.6667, 0.1101], ["C", 0.8333, 0.0, 0.1101], ["C", 0.6667, 0.1667, 0.1101], ["C", 0.8333, 0.5, 0.1101], ["C", 0.0, 0.8333, 0.1101], ["C", 0.0, 0.3333, 0.1101], ["Si", 0.1667, 0.6667, 0.1468], ["Si", 0.3333, 0.0, 0.1468], ["Si", 0.1667, 0.1667, 0.1468], ["Si", 0.3333, 0.5, 0.1468], ["Si", 0.5, 0.8333, 0.1468], ["Si", 0.5, 0.3333, 0.1468], ["Si", 0.6667, 0.6667, 0.1468], ["Si", 0.8333, 0.0, 0.1468], ["Si", 0.6667, 0.1667, 0.1468], ["Si", 0.8333, 0.5, 0.1468], ["Si", 0.0, 0.8333, 0.1468], ["Si", 0.0, 0.3333, 0.1468], ["C", 1.0, 0.5, 0.1589], ["C", 0.1667, 0.8333, 0.1589], ["C", 0.0, 0.0, 0.1589], ["C", 0.1667, 0.3333, 0.1589], ["C", 0.3333, 0.6667, 0.1589], ["C", 0.3333, 0.1667, 0.1589], ["C", 0.5, 0.5, 0.1589], ["C", 0.6667, 0.8333, 0.1589], ["C", 0.5, 1.0, 0.1589], ["C", 0.6667, 0.3333, 0.1589], ["C", 0.8333, 0.6667, 0.1589], ["C", 0.8333, 0.1667, 0.1589], ["Si", 1.0, 0.5, 0.1957], ["Si", 0.1667, 0.8333, 0.1957], ["Si", 0.0, 0.0, 0.1957], ["Si", 0.1667, 0.3333, 0.1957], ["Si", 0.3333, 0.6667, 0.1957], ["Si", 0.3333, 0.1667, 0.1957], ["Si", 0.5, 0.5, 0.1957], ["Si", 0.6667, 0.8333, 0.1957], ["Si", 0.5, 1.0, 0.1957], ["Si", 0.6667, 0.3333, 0.1957], ["Si", 0.8333, 0.6667, 0.1957], ["Si", 0.8333, 0.1667, 0.1957], ["C", 0.1667, 0.6667, 0.2079], ["C", 0.3333, 0.0, 0.2079], ["C", 0.1667, 0.1667, 0.2079], ["C", 0.3333, 0.5, 0.2079], ["C", 0.5, 0.8333, 0.2079], ["C", 0.5, 0.3333, 0.2079], ["C", 0.6667, 0.6667, 0.2079], ["C", 0.8333, 0.0, 0.2079], ["C", 0.6667, 0.1667, 0.2079], ["C", 0.8333, 0.5, 0.2079], ["C", 0.0, 0.8333, 0.2079], ["C", 0.0, 0.3333, 0.2079], ["H", 0.1667, 0.6667, 0.2287], ["H", 0.3333, 0.0, 0.2287], ["H", 0.1667, 0.1667, 0.2287], ["H", 0.3333, 0.5, 0.2287], ["H", 0.5, 0.8333, 0.2287], ["H", 0.5, 0.3333, 0.2287], ["H", 0.6667, 0.6667, 0.2287], ["H", 0.8333, 0.0, 0.2287], ["H", 0.6667, 0.1667, 0.2287], ["H", 0.8333, 0.5, 0.2287], ["H", 0.0, 0.8333, 0.2287], ["H", 0.0, 0.3333, 0.2287], ["O", 0.6827, 0.3297, 0.9683], ["O", 0.5717, 0.2206, 0.608], ["O", 0.3147, 0.6671, 0.9659], ["O", 0.9232, 0.861, 0.6043], ["O", 0.472, 0.6549, 0.8814], ["O", 0.7045, 0.8581, 0.6988], ["O", 0.1757, 0.8567, 0.9676], ["Nb", 0.8119, 0.1245, 0.8943], ["Ga", 0.954, 0.2973, 0.652], ["O", 0.6604, 0.3164, 0.565], ["Nb", 0.7556, 0.582, 0.8575], ["O", 0.6289, 0.0253, 0.8805], ["Nb", 0.2486, 0.8418, 0.6295], ["O", 0.9954, 0.0046, 0.9682], ["O", 0.6878, 0.0284, 0.6066], ["O", 0.7551, 0.6228, 0.8954], ["O", 0.0703, 0.7623, 0.6493], ["O", 0.1306, 0.1572, 0.604], ["O", 0.6594, 0.3666, 0.6553], ["O", 0.8278, 0.67, 0.5629], ["O", 0.4847, 0.3703, 0.9187], ["Nb", 0.1048, 0.9982, 0.5873], ["O", 0.8679, 0.0306, 0.8651], ["Nb", 0.6618, 0.7313, 0.7269], ["O", 0.3261, 0.1642, 0.968], ["O", 0.291, 0.7729, 0.8626], ["O", 0.8862, 0.3118, 0.6154], ["O", 0.1721, 0.1739, 0.9313], ["Nb", 0.8867, 0.5851, 0.6504], ["O", 0.0153, 0.0719, 0.6984], ["Nb", 0.4791, 0.2141, 0.6438], ["O", 0.5544, 0.4751, 0.8666], ["O", 0.83, 0.0811, 0.74], ["O", 0.8546, 0.1816, 0.9684], ["O", 0.884, 0.2971, 0.8764], ["O", 0.5266, 0.4875, 0.5673], ["O", 0.9824, 0.8449, 0.9265], ["Nb", 0.3444, 0.862, 0.9409], ["O", 0.6684, 0.8239, 0.5636], ["Ga", 0.9389, 0.6731, 0.9116], ["Ga", 0.8612, 0.332, 0.8414], ["O", 0.149, 0.8673, 0.5639], ["O", 0.8303, 0.1842, 0.5631], ["O", 0.7815, 0.7368, 0.8403], ["O", 0.8303, 0.1766, 0.6767], ["O", 0.8618, 0.0243, 0.924], ["O", 0.6419, 0.7103, 0.9249], ["O", 0.2494, 0.4795, 0.6113], ["O", 0.8229, 0.6977, 0.9673], ["O", 0.723, 0.1841, 0.9219], ["O", 0.5215, 0.9853, 0.5652], ["Nb", 0.4736, 0.8228, 0.8765], ["O", 0.6049, 0.7274, 0.6077], ["O", 0.8303, 0.8067, 0.745], ["O", 0.9619, 0.4725, 0.6589], ["Nb", 0.5473, 0.8552, 0.5918], ["O", 0.0059, 0.328, 0.9284], ["Ga", 0.2313, 0.3141, 0.6261], ["Nb", 0.8226, 0.3362, 0.9447], ["O", 0.1157, 0.2882, 0.6526], ["O", 0.4525, 0.8439, 0.9137], ["O", 0.4039, 0.3085, 0.619], ["O", 0.144, 0.6694, 0.6073], ["O", 0.4826, 0.477, 0.968], ["O", 0.2971, 0.9819, 0.9244], ["O", 0.7818, 0.5772, 0.6176], ["Nb", 0.1166, 0.5902, 0.8682], ["O", 0.9762, 0.6463, 0.876], ["O", 0.481, 0.9797, 0.9677], ["O", 0.7881, 0.1563, 0.8261], ["O", 0.1682, 0.3763, 0.5639], ["O", 0.4001, 0.0141, 0.6509], ["Nb", 0.5414, 0.5372, 0.9015], ["O", 0.3435, 0.6802, 0.5658], ["O", 0.9958, 0.0139, 0.5604], ["O", 0.1624, 0.5087, 0.8938], ["Ga", 0.7794, 0.9375, 0.7639], ["O", 0.0012, 0.496, 0.5647], ["Nb", 0.5728, 0.4749, 0.6791], ["O", 0.1689, 0.6812, 0.9273], ["Ga", 0.161, 0.0032, 0.9446], ["O", 0.6854, 0.855, 0.9694], ["O", 0.338, 0.4966, 0.9258], ["Ga", 0.3488, 0.327, 0.9465], ["O", 0.4098, 0.819, 0.6171], ["Nb", 0.7669, 0.9745, 0.8328], ["Nb", 0.1815, 0.513, 0.936], ["O", 0.5666, 0.5319, 0.7144], ["O", 0.169, 0.3441, 0.9679], ["Nb", 0.7542, 0.6976, 0.5944], ["O", 0.4077, 0.278, 0.6712], ["O", 0.0049, 0.4857, 0.9673], ["O", 0.7785, 0.4447, 0.8379], ["O", 0.8638, 0.4917, 0.9243], ["Ga", 0.0114, 0.1735, 0.9473], ["Nb", 0.7394, 0.2135, 0.5925], ["Nb", 0.8529, 0.0631, 0.7032], ["O", 0.0573, 0.4773, 0.8388], ["Ga", 0.487, 0.3091, 0.5844], ["O", 0.5744, 0.8574, 0.8416], ["Nb", 0.7994, 0.8319, 0.9437], ["Nb", 0.1735, 0.5372, 0.5858], ["O", 0.5226, 0.5707, 0.6595], ["O", 0.3272, 0.1694, 0.5653], ["O", 0.7943, 0.6122, 0.6778], ["O", 0.8082, 0.9447, 0.7983], ["O", 0.2464, 0.9793, 0.6101], ["O", 0.5824, 0.7925, 0.7517]]}, "structure_after_r2scan": {"lattice_angstrom": [[9.228, 5.328, 0.0], [-9.228, 5.328, 0.0], [0.0, 0.0, 51.469]], "sites_fractional": [["Si", 0.9991, 0.4983, 0.5328], ["Si", 0.1633, 0.8385, 0.5337], ["Si", 0.9976, 0.0016, 0.5294], ["Si", 0.1663, 0.3383, 0.5329], ["Si", 0.3366, 0.669, 0.5322], ["Si", 0.331, 0.1651, 0.5331], ["Si", 0.5058, 0.4969, 0.5348], ["Si", 0.6683, 0.8304, 0.5318], ["Si", 0.5037, 0.9972, 0.5335], ["Si", 0.6659, 0.3289, 0.5329], ["Si", 0.8335, 0.6662, 0.5311], ["Si", 0.8334, 0.1683, 0.5314], ["C", 0.1671, 0.6691, 0.5217], ["C", 0.3355, 0.9998, 0.5216], ["C", 0.1678, 0.1702, 0.5203], ["C", 0.3389, 0.5018, 0.5215], ["C", 0.5016, 0.8323, 0.5202], ["C", 0.4997, 0.3308, 0.5211], ["C", 0.6658, 0.6635, 0.5201], ["C", 0.8302, 0.0001, 0.5195], ["C", 0.6656, 0.1648, 0.5201], ["C", 0.8325, 0.4976, 0.5208], ["C", 0.9985, 0.8335, 0.5192], ["C", 0.9999, 0.3338, 0.5197], ["Si", 0.1667, 0.6674, 0.4841], ["Si", 0.334, 0.9999, 0.4842], ["Si", 0.1675, 0.1681, 0.4835], ["Si", 0.3351, 0.5004, 0.4841], ["Si", 0.5, 0.8331, 0.4835], ["Si", 0.4998, 0.3329, 0.484], ["Si", 0.6656, 0.6654, 0.4835], ["Si", 0.8322, 0.9999, 0.4831], ["Si", 0.6659, 0.1662, 0.4835], ["Si", 0.833, 0.499, 0.4837], ["Si", 0.9998, 0.833, 0.4831], ["Si", 0.9999, 0.3334, 0.4834], ["C", 0.1667, 0.5, 0.4714], ["C", 0.3333, 0.8333, 0.4714], ["C", 0.1667, 1.0, 0.4714], ["C", 0.3333, 0.3333, 0.4714], ["C", 0.5, 0.6667, 0.4714], ["C", 0.5, 0.1667, 0.4714], ["C", 0.6667, 0.5, 0.4714], ["C", 0.8333, 0.8333, 0.4714], ["C", 0.6667, 1.0, 0.4714], ["C", 0.8333, 0.3333, 0.4714], ["C", 0.0, 0.6667, 0.4714], ["C", 0.0, 0.1667, 0.4714], ["Si", 0.1667, 0.5, 0.4346], ["Si", 0.3333, 0.8333, 0.4346], ["Si", 0.1667, 1.0, 0.4346], ["Si", 0.3333, 0.3333, 0.4346], ["Si", 0.5, 0.6667, 0.4346], ["Si", 0.5, 0.1667, 0.4346], ["Si", 0.6667, 0.5, 0.4346], ["Si", 0.8333, 0.8333, 0.4346], ["Si", 0.6667, 1.0, 0.4346], ["Si", 0.8333, 0.3333, 0.4346], ["Si", 0.0, 0.6667, 0.4346], ["Si", 0.0, 0.1667, 0.4346], ["C", 0.1667, 0.6667, 0.4224], ["C", 0.3333, 0.0, 0.4224], ["C", 0.1667, 0.1667, 0.4224], ["C", 0.3333, 0.5, 0.4224], ["C", 0.5, 0.8333, 0.4224], ["C", 0.5, 0.3333, 0.4224], ["C", 0.6667, 0.6667, 0.4224], ["C", 0.8333, 0.0, 0.4224], ["C", 0.6667, 0.1667, 0.4224], ["C", 0.8333, 0.5, 0.4224], ["C", 0.0, 0.8333, 0.4224], ["C", 0.0, 0.3333, 0.4224], ["Si", 0.1667, 0.6667, 0.3857], ["Si", 0.3333, 0.0, 0.3857], ["Si", 0.1667, 0.1667, 0.3857], ["Si", 0.3333, 0.5, 0.3857], ["Si", 0.5, 0.8333, 0.3857], ["Si", 0.5, 0.3333, 0.3857], ["Si", 0.6667, 0.6667, 0.3857], ["Si", 0.8333, 0.0, 0.3857], ["Si", 0.6667, 0.1667, 0.3857], ["Si", 0.8333, 0.5, 0.3857], ["Si", 0.0, 0.8333, 0.3857], ["Si", 0.0, 0.3333, 0.3857], ["C", 1.0, 0.5, 0.3736], ["C", 0.1667, 0.8333, 0.3736], ["C", 0.0, 0.0, 0.3736], ["C", 0.1667, 0.3333, 0.3736], ["C", 0.3333, 0.6667, 0.3736], ["C", 0.3333, 0.1667, 0.3736], ["C", 0.5, 0.5, 0.3736], ["C", 0.6667, 0.8333, 0.3736], ["C", 0.5, 1.0, 0.3736], ["C", 0.6667, 0.3333, 0.3736], ["C", 0.8333, 0.6667, 0.3736], ["C", 0.8333, 0.1667, 0.3736], ["Si", 1.0, 0.5, 0.3368], ["Si", 0.1667, 0.8333, 0.3368], ["Si", 0.0, 0.0, 0.3368], ["Si", 0.1667, 0.3333, 0.3368], ["Si", 0.3333, 0.6667, 0.3368], ["Si", 0.3333, 0.1667, 0.3368], ["Si", 0.5, 0.5, 0.3368], ["Si", 0.6667, 0.8333, 0.3368], ["Si", 0.5, 1.0, 0.3368], ["Si", 0.6667, 0.3333, 0.3368], ["Si", 0.8333, 0.6667, 0.3368], ["Si", 0.8333, 0.1667, 0.3368], ["C", 0.1667, 0.6667, 0.3245], ["C", 0.3333, 0.0, 0.3245], ["C", 0.1667, 0.1667, 0.3245], ["C", 0.3333, 0.5, 0.3245], ["C", 0.5, 0.8333, 0.3245], ["C", 0.5, 0.3333, 0.3245], ["C", 0.6667, 0.6667, 0.3245], ["C", 0.8333, 0.0, 0.3245], ["C", 0.6667, 0.1667, 0.3245], ["C", 0.8333, 0.5, 0.3245], ["C", 0.0, 0.8333, 0.3245], ["C", 0.0, 0.3333, 0.3245], ["H", 0.1667, 0.6667, 0.3037], ["H", 0.3333, 0.0, 0.3037], ["H", 0.1667, 0.1667, 0.3037], ["H", 0.3333, 0.5, 0.3037], ["H", 0.5, 0.8333, 0.3037], ["H", 0.5, 0.3333, 0.3037], ["H", 0.6667, 0.6667, 0.3037], ["H", 0.8333, 0.0, 0.3037], ["H", 0.6667, 0.1667, 0.3037], ["H", 0.8333, 0.5, 0.3037], ["H", 0.0, 0.8333, 0.3037], ["H", 0.0, 0.3333, 0.3037], ["Si", 0.0006, 0.4981, 0.9994], ["Si", 0.1676, 0.8368, 0.9997], ["Si", 0.9999, 0.0007, 0.0012], ["Si", 0.1655, 0.3349, 0.0009], ["Si", 0.3294, 0.6658, 0.9987], ["Si", 0.3342, 0.1669, 0.9999], ["Si", 0.4969, 0.4958, 0.999], ["Si", 0.6678, 0.8339, 0.0007], ["Si", 0.4979, 0.9972, 0.9997], ["Si", 0.6664, 0.3317, 0.0001], ["Si", 0.8312, 0.6689, 0.9996], ["Si", 0.8355, 0.1676, 0.0006], ["C", 0.1651, 0.6677, 0.0114], ["C", 0.3341, 0.0009, 0.0123], ["C", 0.1671, 0.1677, 0.0123], ["C", 0.3327, 0.5017, 0.0117], ["C", 0.4984, 0.831, 0.0114], ["C", 0.5006, 0.3321, 0.0121], ["C", 0.6637, 0.6646, 0.0119], ["C", 0.8338, 0.0008, 0.0128], ["C", 0.6658, 0.1641, 0.0117], ["C", 0.8338, 0.5015, 0.011], ["C", 0.9998, 0.8337, 0.012], ["C", 0.9997, 0.3339, 0.0131], ["Si", 0.1662, 0.6666, 0.0485], ["Si", 0.3337, 0.0004, 0.0488], ["Si", 0.1668, 0.1669, 0.0489], ["Si", 0.3334, 0.5008, 0.0485], ["Si", 0.4993, 0.8323, 0.0485], ["Si", 0.5002, 0.3329, 0.0487], ["Si", 0.6657, 0.6658, 0.0486], ["Si", 0.8335, 0.0003, 0.0492], ["Si", 0.6661, 0.1658, 0.0487], ["Si", 0.8336, 0.5006, 0.0484], ["Si", 0.0, 0.8332, 0.0488], ["Si", 1.0, 0.3336, 0.0492], ["C", 0.1667, 0.5, 0.061], ["C", 0.3333, 0.8333, 0.061], ["C", 0.1667, 1.0, 0.061], ["C", 0.3333, 0.3333, 0.061], ["C", 0.5, 0.6667, 0.061], ["C", 0.5, 0.1667, 0.061], ["C", 0.6667, 0.5, 0.061], ["C", 0.8333, 0.8333, 0.061], ["C", 0.6667, 1.0, 0.061], ["C", 0.8333, 0.3333, 0.061], ["C", 0.0, 0.6667, 0.061], ["C", 0.0, 0.1667, 0.061], ["Si", 0.1667, 0.5, 0.0978], ["Si", 0.3333, 0.8333, 0.0978], ["Si", 0.1667, 1.0, 0.0978], ["Si", 0.3333, 0.3333, 0.0978], ["Si", 0.5, 0.6667, 0.0978], ["Si", 0.5, 0.1667, 0.0978], ["Si", 0.6667, 0.5, 0.0978], ["Si", 0.8333, 0.8333, 0.0978], ["Si", 0.6667, 1.0, 0.0978], ["Si", 0.8333, 0.3333, 0.0978], ["Si", 0.0, 0.6667, 0.0978], ["Si", 0.0, 0.1667, 0.0978], ["C", 0.1667, 0.6667, 0.1101], ["C", 0.3333, 0.0, 0.1101], ["C", 0.1667, 0.1667, 0.1101], ["C", 0.3333, 0.5, 0.1101], ["C", 0.5, 0.8333, 0.1101], ["C", 0.5, 0.3333, 0.1101], ["C", 0.6667, 0.6667, 0.1101], ["C", 0.8333, 0.0, 0.1101], ["C", 0.6667, 0.1667, 0.1101], ["C", 0.8333, 0.5, 0.1101], ["C", 0.0, 0.8333, 0.1101], ["C", 0.0, 0.3333, 0.1101], ["Si", 0.1667, 0.6667, 0.1468], ["Si", 0.3333, 0.0, 0.1468], ["Si", 0.1667, 0.1667, 0.1468], ["Si", 0.3333, 0.5, 0.1468], ["Si", 0.5, 0.8333, 0.1468], ["Si", 0.5, 0.3333, 0.1468], ["Si", 0.6667, 0.6667, 0.1468], ["Si", 0.8333, 0.0, 0.1468], ["Si", 0.6667, 0.1667, 0.1468], ["Si", 0.8333, 0.5, 0.1468], ["Si", 0.0, 0.8333, 0.1468], ["Si", 0.0, 0.3333, 0.1468], ["C", 1.0, 0.5, 0.1589], ["C", 0.1667, 0.8333, 0.1589], ["C", 0.0, 0.0, 0.1589], ["C", 0.1667, 0.3333, 0.1589], ["C", 0.3333, 0.6667, 0.1589], ["C", 0.3333, 0.1667, 0.1589], ["C", 0.5, 0.5, 0.1589], ["C", 0.6667, 0.8333, 0.1589], ["C", 0.5, 1.0, 0.1589], ["C", 0.6667, 0.3333, 0.1589], ["C", 0.8333, 0.6667, 0.1589], ["C", 0.8333, 0.1667, 0.1589], ["Si", 1.0, 0.5, 0.1957], ["Si", 0.1667, 0.8333, 0.1957], ["Si", 0.0, 0.0, 0.1957], ["Si", 0.1667, 0.3333, 0.1957], ["Si", 0.3333, 0.6667, 0.1957], ["Si", 0.3333, 0.1667, 0.1957], ["Si", 0.5, 0.5, 0.1957], ["Si", 0.6667, 0.8333, 0.1957], ["Si", 0.5, 1.0, 0.1957], ["Si", 0.6667, 0.3333, 0.1957], ["Si", 0.8333, 0.6667, 0.1957], ["Si", 0.8333, 0.1667, 0.1957], ["C", 0.1667, 0.6667, 0.2079], ["C", 0.3333, 0.0, 0.2079], ["C", 0.1667, 0.1667, 0.2079], ["C", 0.3333, 0.5, 0.2079], ["C", 0.5, 0.8333, 0.2079], ["C", 0.5, 0.3333, 0.2079], ["C", 0.6667, 0.6667, 0.2079], ["C", 0.8333, 0.0, 0.2079], ["C", 0.6667, 0.1667, 0.2079], ["C", 0.8333, 0.5, 0.2079], ["C", 0.0, 0.8333, 0.2079], ["C", 0.0, 0.3333, 0.2079], ["H", 0.1667, 0.6667, 0.2287], ["H", 0.3333, 0.0, 0.2287], ["H", 0.1667, 0.1667, 0.2287], ["H", 0.3333, 0.5, 0.2287], ["H", 0.5, 0.8333, 0.2287], ["H", 0.5, 0.3333, 0.2287], ["H", 0.6667, 0.6667, 0.2287], ["H", 0.8333, 0.0, 0.2287], ["H", 0.6667, 0.1667, 0.2287], ["H", 0.8333, 0.5, 0.2287], ["H", 0.0, 0.8333, 0.2287], ["H", 0.0, 0.3333, 0.2287], ["O", 0.6803, 0.324, 0.9683], ["O", 0.5544, 0.1965, 0.607], ["O", 0.3092, 0.6681, 0.9663], ["O", 0.9099, 0.8423, 0.6039], ["O", 0.4836, 0.6319, 0.8825], ["O", 0.7025, 0.8251, 0.6979], ["O", 0.18, 0.8572, 0.9679], ["Nb", 0.8167, 0.106, 0.8951], ["Ga", 0.942, 0.2766, 0.6522], ["O", 0.6552, 0.3106, 0.5652], ["Nb", 0.804, 0.589, 0.8567], ["O", 0.6268, 0.0023, 0.8819], ["Nb", 0.233, 0.8227, 0.6304], ["O", 0.9978, 0.0016, 0.9686], ["O", 0.6789, 0.0107, 0.6068], ["O", 0.7926, 0.6258, 0.8941], ["O", 0.053, 0.7403, 0.6496], ["O", 0.1182, 0.1405, 0.6055], ["O", 0.6345, 0.3321, 0.6545], ["O", 0.8276, 0.6631, 0.5628], ["O", 0.4919, 0.3766, 0.9177], ["Nb", 0.0922, 0.9835, 0.5879], ["O", 0.8655, 0.0033, 0.8694], ["Nb", 0.6537, 0.6961, 0.7259], ["O", 0.3282, 0.166, 0.968], ["O", 0.3126, 0.7556, 0.8604], ["O", 0.8648, 0.2872, 0.6164], ["O", 0.176, 0.1734, 0.9312], ["Nb", 0.8705, 0.5631, 0.6494], ["O", 0.0144, 0.0377, 0.6969], ["Nb", 0.4572, 0.1831, 0.6421], ["O", 0.602, 0.4799, 0.8636], ["O", 0.8333, 0.0445, 0.7392], ["O", 0.8508, 0.177, 0.9687], ["O", 0.8927, 0.2777, 0.8771], ["O", 0.5288, 0.4862, 0.5673], ["O", 0.9934, 0.8411, 0.9275], ["Nb", 0.3461, 0.8576, 0.9418], ["O", 0.6665, 0.8173, 0.5636], ["Ga", 0.9793, 0.6727, 0.914], ["Ga", 0.8858, 0.3075, 0.8415], ["O", 0.1462, 0.8621, 0.5646], ["O", 0.8292, 0.1796, 0.5633], ["O", 0.8305, 0.7534, 0.8405], ["O", 0.83, 0.1496, 0.6774], ["O", 0.8668, 0.0182, 0.9254], ["O", 0.6608, 0.7018, 0.9235], ["O", 0.2452, 0.4706, 0.611], ["O", 0.8287, 0.6909, 0.9678], ["O", 0.7187, 0.1719, 0.9215], ["O", 0.5242, 0.9843, 0.5653], ["Nb", 0.4843, 0.8042, 0.8781], ["O", 0.5906, 0.7101, 0.607], ["O", 0.8211, 0.7636, 0.7442], ["O", 0.938, 0.4465, 0.6594], ["Nb", 0.5372, 0.8403, 0.5912], ["O", 0.0017, 0.3182, 0.9291], ["Ga", 0.2264, 0.3043, 0.6259], ["Nb", 0.8147, 0.3221, 0.9443], ["O", 0.1127, 0.2854, 0.6525], ["O", 0.4398, 0.8158, 0.9141], ["O", 0.3976, 0.2983, 0.6179], ["O", 0.1302, 0.6527, 0.608], ["O", 0.4861, 0.4772, 0.968], ["O", 0.3068, 0.9823, 0.9251], ["O", 0.7629, 0.557, 0.6167], ["Nb", 0.1348, 0.5773, 0.8667], ["O", 0.0091, 0.6489, 0.876], ["O", 0.4828, 0.9768, 0.9678], ["O", 0.8217, 0.1286, 0.8278], ["O", 0.169, 0.3729, 0.5638], ["O", 0.3871, 0.9853, 0.6515], ["Nb", 0.5813, 0.5386, 0.8985], ["O", 0.3432, 0.678, 0.5656], ["O", 0.9933, 0.0107, 0.5608], ["O", 0.1655, 0.5086, 0.8957], ["Ga", 0.7774, 0.9004, 0.7632], ["O", 0.0034, 0.4947, 0.5646], ["Nb", 0.5472, 0.4393, 0.6778], ["O", 0.1568, 0.6826, 0.9278], ["Ga", 0.1703, 0.0066, 0.945], ["O", 0.6893, 0.8456, 0.969], ["O", 0.3199, 0.4854, 0.9301], ["Ga", 0.3528, 0.3332, 0.9459], ["O", 0.3958, 0.8059, 0.6153], ["Nb", 0.788, 0.9371, 0.834], ["Nb", 0.1687, 0.5062, 0.9377], ["O", 0.5489, 0.4973, 0.7131], ["O", 0.1619, 0.3357, 0.9688], ["Nb", 0.7391, 0.6789, 0.5933], ["O", 0.3796, 0.2449, 0.6686], ["O", 0.0025, 0.4806, 0.9676], ["O", 0.8259, 0.4458, 0.839], ["O", 0.8667, 0.4822, 0.9242], ["Ga", 0.0144, 0.1696, 0.9481], ["Nb", 0.7254, 0.1933, 0.5921], ["Nb", 0.8527, 0.0294, 0.7023], ["O", 0.0831, 0.4489, 0.8396], ["Ga", 0.4829, 0.3018, 0.5842], ["O", 0.5999, 0.8356, 0.8436], ["Nb", 0.8106, 0.8237, 0.9444], ["Nb", 0.1731, 0.5312, 0.5854], ["O", 0.4982, 0.5399, 0.6593], ["O", 0.3225, 0.1663, 0.5653], ["O", 0.77, 0.5815, 0.6761], ["O", 0.7988, 0.906, 0.7975], ["O", 0.2335, 0.9675, 0.6122], ["O", 0.5787, 0.7625, 0.7505]]}, "definitions": "The barrier for holes is the channel's valence edge less the insulator's, and that for electrons is the insulator's conduction edge less the channel's. By our own rule, the glass's valence edge passes over one filled level for every 20 anions, which in oxides usually puts it 0.2 to 0.7 eV under the highest, and with nitrogen can put it further. Its conduction edge passes over up to as many empty levels that are spread over fewer than ten atoms.", "run_times": ["r²SCAN and HSE06 on the channel's crystal (8 atoms): 8 s on 16 vCPUs (Intel Xeon).", "melt, quench and vibrations of the glass with PET-MAD, 6 runs (96 atoms): 2,056 to 3,158 s each on 4 vCPUs (AMD EPYC).", "r²SCAN relaxation of the glass in the DFT code, 6 runs (96 atoms): 209 to 588 s each on 16 vCPUs (AMD EPYC, Intel Xeon).", "levels of the glass in the DFT code, once with HSE06 and twice with dielectric-dependent PBE0, 6 runs (96 atoms): 271 to 577 s each on 16 vCPUs (AMD EPYC, Intel Xeon).", "melt and quench of the insulator on the channel with PET-MAD, 10 runs (276 atoms): 643 to 1,804 s each on 16 vCPUs (AMD EPYC, Intel Xeon).", "r²SCAN relaxation of the stack in the DFT code, 10 runs (372 atoms): 258 to 443 s each on 16 vCPUs (AMD EPYC, Intel Xeon)."]}